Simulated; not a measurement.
{"formula": "LiBaNiF6", "space_group": "Cc", "property": "effective masses", "method": {"name": "r²SCAN+U without spin–orbit coupling or phonons, as the bare bands' conductivity masses, averaged over each edge's carriers at 300 K", "program": "The DFT code and BoltzTraP2 26.3.1"}, "notes": ["A carrier's mass is the harmonic mean over directions.", "The distance to the next band is the least at one k-point, among the states within 0.1 eV of the edge.", "A density-of-states mass is that of one band with both spins which would hold as many carriers.", "The moments are held in their order, which a real crystal may have lost at 300 K. Another order, even of nearly the same energy, can halve or double a heavy mass.", "Values are capped at 50 mₑ. A heavier mass is only rough, and the interpolation's noise can make it far too light.", "These masses can depend strongly on the U, and with the same U two codes differed by a quarter in one of our tests. Real carriers in such a crystal may hop as small polarons, which are left out.", "Coordinates of k are in the reciprocal axes of the conventional cell.", "The remaining notes are on the crystal's structure and ground state.", "In our tests on five chlorides and bromides, the gap in r²SCAN with a U was up to 1.5 eV too narrow. We have tested no fluoride, whose gap may be several eV too narrow.", "r²SCAN+U can choose the wrong magnetic order, or give one to a crystal that really has none.", "With a U, an order of the d orbitals can distort a crystal far more than it really does."], "caution": "Some of these results are doubtful; see the notes after them.", "values": {"electron_mass_mₑ": 31, "electron_masses_by_direction_mₑ": {"at 28° from [101]": 14, "at 14° from [10−1]": "over 50", "along b": "over 50"}, "electron_density_of_states_mass_mₑ": 15, "effective_density_of_conduction_states_at_300_K_per_cm3": 1.5e+21, "conduction_bottom_at": "zone-boundary point k = (0.5, 0.5, 0)", "distance_to_the_next_conduction_band_of_its_spin_eV": 0.0, "distance_to_the_conduction_bottom_of_the_other_spin_eV": 1.51, "hole_mass_mₑ": 13, "hole_masses_by_direction_mₑ": {"at 13° from [10−1]": 9.6, "along b": 10, "at 29° from [101]": 36}, "hole_density_of_states_mass_mₑ": 8.0, "effective_density_of_valence_states_at_300_K_per_cm3": 5.7e+20, "valence_top_at": "near k = (0.16, 0, 0.23)", "distance_to_the_next_valence_band_of_its_spin_eV": 0.0, "distance_to_the_valence_top_of_the_other_spin_eV": 0.83}, "structure": {"cell": {"a": 5.051, "b": 9.178, "c": 11.127, "beta": 91.58}, "sites": [["Li", "4a", 0, 0.1557, 0], ["Ba", "4a", 0.0028, 0.4993, 0.2459], ["Ni", "4a", 0.0132, 0.1692, 0.499], ["F", "4a", 0.1409, 0.019, 0.4095], ["F", "4a", 0.1944, 0.3112, 0.3932], ["F", "4a", 0.2174, 0.3233, 0.9047], ["F", "4a", 0.3126, 0.1884, 0.592], ["F", "4a", 0.3498, 0.1959, 0.0899], ["F", "4a", 0.4077, 0.4939, 0.1092]], "relaxed_in": "r²SCAN+U (U = 2.4 eV on Ni)", "starting_structure": "a calculated one from the Open Quantum Materials Database"}, "ground_state": {"method": "r²SCAN+U", "program": "dft", "energy_above_hull_meV_per_atom": 47, "magnetic_order": "ferromagnetic", "kind_of_order_is_decided_in_this_method": false}, "notes_on_the_results": {"notes": ["Electrons, whose edge lies at the zone-boundary point k = (0.5, 0.5, 0): 13.8 mₑ at 28° from [101], 82 at 14° from [10−1] and 86 along b, with a harmonic mean of 31.2. Their density-of-states mass, that of one band with both spins which would hold as many carriers as all their valleys do, is 15.3 mₑ. At the edge's own wavevector, the next band of its spin lies 0.07 eV higher. Among the states within 0.1 eV of the edge, that vertical distance falls to zero. The other spin's edge lies about 1.51 eV higher.", "The gap of these bands, 1.37 eV, is well under HSE06's, 3.25, but HSE06 can overstate the gaps of such compounds, so either may be the nearer.", "The remaining notes are on the crystal's structure and ground state.", "The crystal's relaxation began in space group P-31c with 18 atoms in the primitive cell, and didn't keep that symmetry.", "The magnetic order is undecided, since the lowest states are too close to rank with confidence.", "The gap depends on the order: in r²SCAN+U and on the same k-points, another state, with opposed spins and no net moment, has a gap that is 0.07 eV wider."], "on_the_method": {"known_error": "We have no test on magnets or on bands as narrow as its electrons' and holes', whose masses depend strongly on the functional and the U, and whose real carriers often hop as small polarons."}}, "run_times": {"this_property": ["r²SCAN+U single point with band energies, 6 runs (18 atoms, 160 k-points, spin-polarised): from 28 s (bands at 2 k-points) to 3.2 min (bands at 320 k-points) on 16 vCPUs (Intel Xeon), summing to 8.8 min.", "BoltzTraP2, band interpolation and Boltzmann transport (18 atoms, 4 bands, 263 irreducible k-points): 4 s on 4 vCPUs (AMD EPYC).", "Together these used 2.4 vCPU-hours."]}}